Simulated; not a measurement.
{"material": "amorphous SiO₂/largely crystalline HfO₂ with an oxide layer of 75% La and 25% Dy", "family": "dipole layers between amorphous silica and largely crystalline hafnia", "design": {"dopant": "La", "codopant": "Dy", "share": 25}, "added_cations_1e14_per_cm2": {"Dy": 1.81, "La": 5.44}, "method": "Learned potentials made this structure. NEP89 quenched the two films, and PET-MAD relaxed them, and then, with every mass set to 25 u, melted the middle of the stack at 5000 K, held it at 3200 K for 4.5 ps, cooled it to 1400 K in 9 ps and then to 100 K, and relaxed it. r²SCAN in our DFT code at 500 eV (PAW, Γ point, dipole correction) then relaxed it for up to 12 steps, towards 0.12 eV/Å. Atoms tagged 0 stayed where the potentials put them, and those tagged 2 moved as one body. The undoped stacks' and crystalline oxides' values were calculated beforehand in our DFT code, with the same PAW files. A threshold shift is the vacuum step of a blank, which is the same stack with a layer of HfO₂, less this stack's. The learned potential is poor for open 4f shells, so it melted Y in place of Dy, and only the DFT relaxation tells the two apart. There Dy is trivalent, with its 4f electrons held in the core, so their levels are left out of the gap.", "check_against_measurements": "This method missed its check: for six elements, differences between mean shifts were 0.32 V off, where 0.25 was allowed and predicting no change gives 0.44. That supports a large change's direction, and not its size. The other quantities are unchecked. Measured with Dy alone, in other stacks: about −0.25 V from a 1 nm cap, of which an unknown share reached the interface (Van Elshocht et al., Journal of Vacuum Science and Technology B 27, 209, 2009).", "limits": "There is no silicon channel, gate metal or fixed charge, and the layer was put at the interface by hand. The potentials have no explicit long-range electrostatics. PET-MAD's energies favour large dipoles more than r²SCAN's do, so it probably exaggerates differences between layers. The slab's free faces can set its gap. The melt's height is fixed by an assumed volume for each oxide, which the added thickness mostly repeats.", "note": "This is one small glass. Its step scatters from glass to glass by 0.6 to 1.2 V, depending on the layer, so only the mean of many is a prediction. A state's shares are as our DFT code divides it among the atoms, and another division would give other shares.", "caution": "Some of these results are doubtful; see the notes after them.", "zero_of_the_shifts": "The blank only adds HfO₂ to HfO₂, which should shift nothing, yet its vacuum step lies 0.26 ± 0.05 V from that of the stack with no layer, for an unknown cause. So the zero of these shifts is unsure by about that much, and those from the blank were mostly more negative than the measured ones.", "threshold_shift_of_all_cells_V": {"mean": -0.62, "standard_error": 0.06, "cells": 127, "mean_from_the_stack_with_no_layer": -0.359}, "r2SCAN": {"vacuum_step_hafnia_less_silica_eV": -0.648, "slab_gap_eV": 4.039, "highest_filled_state_shares": {"O": 0.96, "Si": 0.0, "Hf": 0.04, "La": 0.0, "Dy": 0.0}, "lowest_empty_state_shares": {"O": 0.4, "Si": 0.0, "Hf": 0.6, "La": 0.0, "Dy": 0.0}, "threshold_shift_V": -0.901, "largest_force_left_eV_per_angstrom": 0.094, "dopants": {"Dy": {"effective_coordination_number": 5.58, "oxygen_bond_angstrom": 2.288, "share_of_its_oxygens_on_Si": 0.9, "share_of_its_oxygens_on_Hf": 0.1}, "La": {"effective_coordination_number": 5.38, "oxygen_bond_angstrom": 2.434, "share_of_its_oxygens_on_Si": 0.59, "share_of_its_oxygens_on_Hf": 0.56}}, "Si_O_Si_bridges": 38, "oxygens_on_one_Si": 20, "O_O_bonds": 0}, "structure_from_the_learned_potentials": {"cell_angstrom": [10.5, 10.5, 30.0], "elements": "O O Si O O O O O O O Si O O O Si Si O O Si Si O O Si Si O O Si O Si Si O Si Si Si Si Si O Si Si O Si O Si O O O O O Si O O O O O O Si O O O O O O O Si O O Si O O O O O Hf O O Hf O O O O O Hf Hf Hf O Hf O O O O Hf O O O Hf O O Hf Hf O O O O O O O Hf O O O Hf Hf Hf O O O O O O O O Hf O O O Hf Hf Hf O Hf O Hf O O Hf O O O O Hf Hf Hf O O La O O Dy O O O O La La O O Dy O La O O O La La", "tags": "01011101001011010000100101111100011100000000010100001111011111011111100021121221221111222221221111221121121221112112212122112112122221121122122111111111111111111111", "positions_angstrom": [[8.918, 8.432, 8.662], [3.94, 5.235, 12.025], [9.775, 1.052, 7.428], [8.023, 10.062, 10.308], [8.45, 8.95, 13.987], [4.328, 2.712, 11.92], [4.837, 8.443, 8.26], [8.718, 6.917, 12.298], [6.283, 1.078, 8.876], [0.777, 1.049, 6.841], [4.172, 9.227, 15.294], [5.702, 6.305, 5.832], [0.122, 9.171, 10.56], [4.69, 6.564, 10.18], [7.134, 6.383, 6.704], [10.093, 8.92, 14.477], [3.78, 4.45, 5.577], [2.109, 9.531, 5.716], [1.842, 8.138, 6.558], [5.511, 2.351, 8.23], [6.112, 0.425, 11.751], [2.535, 3.349, 7.53], [4.111, 5.93, 6.227], [7.928, 3.629, 10.691], [6.579, 3.515, 8.008], [0.78, 9.395, 13.557], [2.774, 2.202, 11.833], [6.451, 4.246, 11.122], [1.169, 4.536, 13.359], [9.485, 9.861, 9.667], [4.159, 5.885, 7.851], [8.142, 3.76, 7.73], [2.794, 3.078, 9.1], [9.737, 0.541, 16.88], [5.156, 4.091, 12.14], [9.193, 2.962, 13.258], [8.94, 2.442, 7.129], [2.239, 0.499, 6.414], [9.228, 8.556, 7.072], [8.087, 7.658, 6.302], [5.133, 6.892, 8.695], [8.111, 5.044, 6.704], [3.501, 2.99, 6.266], [4.367, 2.756, 9.299], [4.866, 2.257, 6.756], [2.6, 0.79, 12.565], [2.849, 6.98, 5.909], [10.321, 3.846, 14.098], [3.508, 9.333, 8.589], [3.264, 0.193, 7.695], [6.653, 6.576, 8.246], [2.259, 8.384, 8.126], [9.892, 7.292, 14.772], [2.622, 4.647, 9.778], [9.512, 1.396, 13.261], [3.264, 5.876, 10.654], [0.204, 7.961, 6.614], [1.903, 3.164, 12.83], [7.768, 2.058, 10.655], [7.365, 6.333, 14.625], [5.576, 10.134, 15.531], [0.745, 5.468, 12.176], [8.663, 4.085, 9.24], [6.896, 0.728, 10.389], [3.44, 9.698, 10.128], [9.026, 3.857, 11.862], [8.468, 7.185, 13.84], [2.137, 2.183, 10.291], [1.948, 5.255, 14.577], [9.102, 10.183, 6.819], [2.8, 1.732, 5.484], [9.939, 0.973, 9.048], [10.195, 8.028, 24.09], [6.735, 3.994, 19.01], [5.152, 4.967, 16.225], [6.695, 2.78, 24.092], [3.103, 9.728, 19.116], [1.448, 4.073, 24.464], [3.195, 1.305, 22.703], [4.874, 5.33, 20.897], [10.193, 9.279, 22.506], [3.195, 2.778, 24.09], [4.18, 3.127, 16.865], [8.441, 4.842, 18.473], [1.887, 2.669, 20.015], [6.208, 0.654, 17.348], [8.445, 1.634, 24.517], [3.195, 6.556, 22.705], [6.696, 6.555, 22.704], [8.443, 9.323, 24.464], [8.445, 5.442, 22.992], [8.409, 10.238, 20.895], [10.196, 6.557, 22.701], [1.444, 1.632, 24.515], [0.48, 6.561, 19.715], [8.603, 2.615, 20.767], [10.36, 6.172, 17.837], [10.278, 9.699, 20.31], [3.195, 8.029, 24.091], [4.945, 1.632, 24.516], [6.687, 9.318, 18.213], [10.007, 10.445, 18.366], [10.194, 1.306, 22.704], [8.137, 0.628, 16.572], [9.459, 8.001, 19.544], [4.946, 6.882, 24.516], [6.617, 2.782, 20.516], [6.694, 9.278, 22.508], [10.194, 4.03, 22.51], [4.312, 7.849, 16.206], [6.514, 9.665, 20.231], [6.895, 4.297, 15.337], [6.696, 8.028, 24.091], [6.638, 1.113, 19.321], [6.051, 2.472, 16.179], [4.941, 4.073, 24.465], [8.442, 4.075, 24.466], [5.256, 8.035, 20.161], [6.695, 1.306, 22.704], [7.738, 3.006, 13.989], [8.447, 6.882, 24.517], [4.945, 0.192, 22.991], [10.096, 3.516, 18.537], [9.353, 5.291, 20.308], [3.195, 4.029, 22.506], [3.244, 1.102, 19.888], [10.419, 3.365, 20.486], [1.444, 0.193, 22.989], [4.825, 0.065, 20.926], [4.945, 5.443, 22.992], [4.944, 9.323, 24.465], [8.444, 0.194, 22.991], [6.695, 4.028, 22.508], [1.178, 8.182, 20.671], [3.248, 8.393, 20.472], [1.443, 9.323, 24.462], [4.52, 2.651, 20.481], [2.797, 6.667, 19.435], [3.195, 9.277, 22.507], [10.195, 2.779, 24.092], [3.286, 4.349, 20.305], [1.444, 5.443, 22.992], [1.444, 6.882, 24.516], [1.437, 0.286, 20.887], [8.694, 8.118, 17.411], [7.359, 6.464, 18.006], [2.935, 10.208, 15.571], [2.437, 9.183, 11.913], [1.354, 5.056, 20.871], [10.196, 9.707, 15.904], [8.522, 4.341, 16.485], [4.288, 1.435, 17.985], [4.078, 6.248, 14.444], [0.574, 4.115, 16.521], [5.538, 4.375, 13.67], [0.131, 1.718, 16.282], [1.613, 1.029, 14.661], [2.26, 7.094, 10.957], [10.272, 6.74, 10.682], [2.611, 2.797, 15.776], [3.972, 8.59, 13.746], [3.534, 4.354, 18.282], [7.15, 0.581, 13.777], [5.025, 6.523, 18.292]]}, "structure_after_r2SCAN": {"cell_angstrom": [10.5, 10.5, 30.0], "elements": "O O Si O O O O O O O Si O O O Si Si O O Si Si O O Si Si O O Si O Si Si O Si Si Si Si Si O Si Si O Si O Si O O O O O Si O O O O O O Si O O O O O O O Si O O Si O O O O O Hf O O Hf O O O O O Hf Hf Hf O Hf O O O O Hf O O O Hf O O Hf Hf O O O O O O O Hf O O O Hf Hf Hf O O O O O O O O Hf O O O Hf Hf Hf O Hf O Hf O O Hf O O O O Hf Hf Hf O O La O O Dy O O O O La La O O Dy O La O O O La La", "tags": "01011101001011010000100101111100011100000000010100001111011111011111100021121221221111222221221111221121121221112112212122112112122221121122122111111111111111111111", "positions_angstrom": [[8.918, 8.432, 8.662], [3.84, 5.15, 11.905], [9.775, 1.052, 7.428], [8.01, 10.045, 10.289], [8.158, 8.896, 13.781], [4.191, 2.612, 11.867], [4.837, 8.443, 8.26], [8.446, 6.825, 12.14], [6.283, 1.078, 8.876], [0.777, 1.049, 6.841], [3.802, 9.214, 15.109], [5.702, 6.305, 5.832], [0.117, 9.168, 10.519], [4.658, 6.561, 10.168], [7.134, 6.383, 6.704], [9.806, 8.849, 14.274], [3.78, 4.45, 5.577], [2.109, 9.531, 5.716], [1.842, 8.138, 6.558], [5.511, 2.351, 8.23], [6.034, 0.414, 11.68], [2.535, 3.349, 7.53], [4.111, 5.93, 6.227], [7.872, 3.597, 10.662], [6.579, 3.515, 8.008], [0.504, 9.24, 13.344], [2.62, 2.157, 11.775], [6.344, 4.146, 11.002], [1.065, 4.535, 13.29], [9.474, 9.871, 9.658], [4.159, 5.885, 7.851], [8.142, 3.76, 7.73], [2.794, 3.078, 9.1], [9.358, 0.521, 16.643], [5.033, 3.991, 12.0], [9.114, 2.932, 13.222], [8.94, 2.442, 7.129], [2.239, 0.499, 6.414], [9.228, 8.556, 7.072], [8.087, 7.658, 6.302], [5.133, 6.892, 8.695], [8.111, 5.044, 6.704], [3.501, 2.99, 6.266], [4.367, 2.756, 9.299], [4.866, 2.257, 6.756], [2.366, 0.756, 12.488], [2.849, 6.98, 5.909], [10.207, 3.881, 14.041], [3.508, 9.333, 8.589], [3.264, 0.193, 7.695], [6.653, 6.576, 8.246], [2.259, 8.384, 8.126], [9.559, 7.238, 14.629], [2.579, 4.642, 9.702], [9.592, 1.41, 13.235], [3.202, 5.875, 10.57], [0.204, 7.961, 6.614], [1.747, 3.168, 12.703], [7.785, 2.021, 10.642], [7.003, 6.343, 14.46], [5.194, 10.135, 15.342], [0.63, 5.478, 12.112], [8.663, 4.085, 9.24], [6.887, 0.709, 10.371], [3.422, 9.703, 10.117], [8.924, 3.856, 11.854], [8.151, 7.134, 13.667], [2.065, 2.161, 10.208], [1.877, 5.258, 14.472], [9.102, 10.183, 6.819], [2.8, 1.732, 5.484], [9.939, 0.973, 9.048], [9.698, 8.015, 23.798], [6.257, 3.976, 18.669], [4.858, 4.909, 16.033], [6.198, 2.768, 23.8], [2.563, 9.708, 18.823], [0.951, 4.061, 24.172], [2.698, 1.292, 22.41], [4.414, 5.274, 20.578], [9.696, 9.267, 22.214], [2.698, 2.766, 23.798], [3.811, 3.105, 16.596], [8.016, 4.819, 18.255], [1.421, 2.645, 19.709], [5.808, 0.638, 17.148], [7.948, 1.622, 24.224], [2.698, 6.543, 22.412], [6.199, 6.542, 22.412], [7.946, 9.311, 24.172], [7.948, 5.43, 22.699], [7.935, 10.224, 20.618], [9.699, 6.545, 22.408], [0.947, 1.62, 24.222], [0.03, 6.551, 19.48], [8.088, 2.638, 20.471], [9.951, 6.146, 17.615], [9.804, 9.663, 20.048], [2.698, 8.016, 23.799], [4.447, 1.62, 24.224], [6.284, 9.311, 17.975], [9.567, 10.406, 18.12], [9.697, 1.294, 22.412], [7.757, 0.563, 16.301], [9.018, 7.979, 19.266], [4.448, 6.87, 24.224], [6.106, 2.836, 20.237], [6.197, 9.266, 22.216], [9.697, 4.017, 22.218], [3.996, 7.839, 16.014], [6.042, 9.658, 19.975], [6.619, 4.191, 15.19], [6.199, 8.015, 23.799], [6.164, 1.108, 19.112], [5.728, 2.413, 15.934], [4.444, 4.061, 24.173], [7.944, 4.062, 24.174], [4.774, 8.028, 19.876], [6.198, 1.293, 22.412], [7.642, 2.903, 13.918], [7.95, 6.87, 24.224], [4.448, 0.18, 22.699], [9.665, 3.501, 18.335], [8.88, 5.286, 20.079], [2.698, 4.016, 22.214], [2.763, 1.078, 19.571], [9.953, 3.301, 20.251], [0.946, 0.18, 22.697], [4.306, 0.028, 20.628], [4.448, 5.43, 22.7], [4.447, 9.31, 24.172], [7.946, 0.181, 22.699], [6.197, 4.015, 22.216], [0.718, 8.167, 20.456], [2.766, 8.388, 20.188], [0.946, 9.311, 24.17], [4.029, 2.627, 20.182], [2.31, 6.634, 19.187], [2.698, 9.265, 22.215], [9.698, 2.766, 23.8], [2.786, 4.324, 20.004], [0.947, 5.431, 22.7], [0.946, 6.87, 24.224], [0.929, 0.299, 20.603], [8.286, 8.079, 17.123], [6.959, 6.451, 17.786], [2.528, 10.135, 15.358], [2.271, 9.155, 11.82], [0.872, 5.008, 20.601], [9.873, 9.733, 15.645], [8.239, 4.354, 16.284], [3.896, 1.41, 17.71], [3.986, 6.272, 14.226], [0.323, 4.111, 16.433], [5.427, 4.27, 13.514], [-0.249, 1.733, 16.141], [1.184, 1.003, 14.459], [2.182, 7.068, 10.851], [10.149, 6.734, 10.654], [2.256, 2.707, 15.551], [3.72, 8.579, 13.558], [3.007, 4.309, 17.961], [6.864, 0.566, 13.763], [4.623, 6.457, 18.081]]}, "notes_on_the_results": {"known_limit": "Where our DFT code holds a lanthanide's 4f shell in the core, it uses pslibrary's PAW files with an added f projector. That projector was set by agreement with VASP, so a repeat in VASP isn't wholly independent. "}, "run_times": ["melt and quench of 2 cells with the learned potential PET-MAD, 64 runs (164 atoms): 2,838 to 6,521 s each on 4 vCPUs (AMD EPYC, Intel Xeon).", "r²SCAN relaxation in our DFT code, 127 runs (164 atoms): 148 to 838 s each on 16 vCPUs (AMD EPYC, Intel Xeon).", "HSE06 single point in our DFT code, 4 runs (164 atoms): 502 to 893 s each on 16 vCPUs (AMD EPYC, Intel Xeon)."]}